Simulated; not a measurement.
{"title": "Selective deposition: binding and first reactions of BuSH [butanethiol] on bare Co(0001)", "notation": "A star marks what is bound to the surface.", "series": [{"series": "Selective deposition: BuSH [butanethiol] on each surface", "what_changes": "the surface"}, {"series": "Selective deposition: each inhibitor on bare Co(0001)", "what_changes": "the inhibitor"}], "method": {"slab": "The slab was cut from the bulk crystal, with 4 atomic layers. The lowest 2 are held at the bulk's places. For this record DFT relaxed all but the 32 held atoms of the slab's 64 (Co₆₄), in a periodic cell of 9.85 by 9.85 Å at 120° (0.84 nm²) that is 27.5 Å high.", "dft": "Plane-wave PAW DFT in our DFT code, with a cutoff of 510 eV (around which the plane waves fade out), a 3×3 mesh of k-points shifted from Γ by 0.5 and 0.5 of a step, Gaussian smearing of 0.2 eV and a dipole correction. Each gas is one molecule in a box, at the same cutoff. Structures were converged on r²SCAN+rVV10's own forces, to 0.03 eV/Å unless a doubt says otherwise, by our optimiser, in which a learned potential only chooses the next point. Each energy is then a single point with a search for lower electronic states, magnetic ones included. That search keeps the slab's magnetic order.", "search_for_poses": "Poses of the whole molecule were proposed by the learned potential PET-MAD-S 1.6.0, the learned potential PET-OMat-S 1.0.0 and another learned potential, from 320 starts and by brief heating. DFT relaxed 7 of the lowest. The bound state is the lowest that stayed whole, of those and of the reactions' own starts, and a lower one may exist.", "search_for_reactions": "The sorts of reaction were chosen by rule, from the molecule's groups and the face's sites. Each was searched with the potential PET-OMat (PET-OMat-S 1.0, learned from PBE with spin), with D3(BJ) added, from many docked starts at a few sites of each kind and from the lowest poses, by climbing from half-made bonds and by driving them. DFT followed the likeliest paths of the likeliest sorts, going by their tops and by how firmly their products are held. A product is its own path's, and a lower one may lie at another site. A saddle has a negative curvature in DFT, and was followed down on both sides. No barrier was searched for between the gas, the bound state and a path's own start. A lower path, or another reaction altogether, may exist.", "states": "All of these are r²SCAN+rVV10's, unless a key names another method. An atom's number is its place in the cell, and a bonded neighbour is any atom within about 1.3 times the sum of the covalent radii, which at a saddle can be a mere contact. Energies count from the surface before the step, with any arriving gas far away. An imaginary wavenumber is from DFT's curvature along a direction that the optimiser's model gave, so its size is a lower limit. Atoms' moments are Hirshfeld's. Where a molecule has no bound empty level, its LUMO is a state of its box. A d band's centre is taken from 10 eV below the Fermi level to 5 eV above. The dipole is the whole cell's, and is positive where its positive end is on top. Lists of vibrations hold the other atoms still, and so can give a smaller imaginary one. Positions are those of the molecule and the atoms that hold it, with the vacuum along +z."}, "known_errors": ["This method's transition states missed our check against measurements: r²SCAN+rVV10 put 18 of 19, mostly of small molecules on silicon and metals, lower against the gas than experiments do, and was off by 0.38 eV on average (76% of their mean size, or 3.7 decades in a rate at 250 °C), and rev-vdW-DF2 by 0.30 eV (59%). A second check judged r²SCAN+rVV10's mean errors by pass marks that we fixed beforehand. Its measurements are mostly of small molecules, and its desorptions mostly of weakly bound ones, near 200 K. The 55 free-energy barriers to desorption from metals were 22% off, mostly too high, which passes, but is no better than guessing one value for all (rev-vdW-DF2 was 30% off, mostly too low, and misses). Without Au and Ag r²SCAN+rVV10's error is 32%, which would miss. The 31 on bare oxides and graphite were 18% off, which passes (rev-vdW-DF2 was 29% off, and misses). The 20 prefactors of desorption were 1.5 decades off, mostly too high, which only just passes, but is no better than guessing one value for all. The 16 free-energy barriers to a first reaction on metals were 26% off, mostly too low, which misses (rev-vdW-DF2 was 26% off, mostly too low, and misses). The 14 free-energy barriers to a layer's decomposition on metals were 51% off, mostly too high, which misses, and is no better than guessing one value for all (rev-vdW-DF2 was 50% off, and misses). The worst was four times too high, in a perfect layer that left its fragments no free site, and 3 more layers gave no value. The 10 chances that a precursor reacts at a collision were 4.2 decades off, too high in 8, which misses, and is no better than guessing one value for all (rev-vdW-DF2 was 4.0 decades off, too high in 8, and misses). About half of those references are our estimates from the dose that saturates a face, whereas the calculation is for its best site. The 12 chances that H₂ or CH₄ reacts at a collision with a metal were 1.6 decades off, too high in 12, which passes (rev-vdW-DF2 was 1.0 decades off, too high in 10, and passes). The 43 full layers' densities were 27% off, which misses. On metals the outcome was right for 42 of 43 molecules that react on heating, and 18 of 27 that leave whole, which misses. Another 5 of its slowest cases hadn't ended. No rate was checked for a precursor of Mo, Ru or Hf, on a native oxide, or for any precursor on a layer.", "In r²SCAN+rVV10, 39 bound states moved by 0.02 eV on average (1% of the binding), and by 0.2 eV at most. The tops of 34 fastest reactions moved by 0.11 eV (11% of the barrier): four were lower by 0.1 to 0.5 eV, and three were higher, the worst by 0.8 and 1.2 eV. Once a slower reaction's top fell by 0.5 eV, which made it the fastest. Both searches share their potentials and their rules for sites, so they can miss the same path.", "Four cases with cobalt's spin, three of them on its oxide, were repeated in VASP as r²SCAN+rVV10 single points. Of their 14 energies, 12 agree within 0.03 eV (by 1% of their mean size, on average). The other two are 0.4 and 1.1 eV higher in VASP (32% and 24%), which kept another spin in the first, and probably another electronic state in the second. Two repeats on the metal didn't finish.", "Outside the rates, energies are electronic ones, extrapolated to no smearing, with no zero-point, thermal or entropy terms and no spin–orbit coupling. They hold for this slab and coverage, and the slab's size wasn't varied for this case.", "The face is one ideal slab, without steps, defects or impurities other than any that its description names, and it carries one such molecule in each cell.", "These are calculated steps on ideal slabs, and no forecast of whether or where a film grows, even where the methods agree. A rule that we built on such steps called 22 of 50 published cases of selective deposition rightly (44%), where always saying “no selectivity” gets 25."], "binding": {"value": {"quantity": "adsorption energy, which is negative where it binds. With its sign turned it's the barrier to desorption, if none lies in the way of adsorption", "eV": {"r²SCAN+rVV10": -1.6, "optB88-vdW": -1.4, "rev-vdW-DF2": -1.4, "RPBE": -0.18}}, "relaxed_poses_above_the_lowest_in_r²SCAN+rVV10_eV": "0.00 (it reacted), 0.05 (it reacted), 0.12 (it reacted), 1.06, 1.06, 1.08, 1.25. These are the relaxations' own energies, before any search for a lower magnetic state.", "held_by": "2 bonds between its S and the face's Co", "shortest_distances_Å": {"its S to the face's Co": 2.2}, "states": {"the surface alone": {"bonded_neighbours_Å": {"Co61": "9 Co at 2.39 to 2.46", "Co62": "9 Co at 2.39 to 2.46"}, "bader_charges_e": {"Co61": -0.02, "Co62": -0.02}, "moments_muB": {"cell": 114.57, "Co61": 1.8, "Co62": 1.8}, "work_function_eV": 5.11, "d_band_centres_from_the_fermi_level_eV": {"Co61": -1.72, "Co62": -1.72}, "cell's_moment_by_method_muB": {"r²SCAN+rVV10": 114.6, "rev-vdW-DF2": 106.6, "optB88-vdW": 106.2, "RPBE": 107.5}, "dipole_e_Å": 0.02}, "the free molecule": {"bonded_neighbours_Å": {"S69": "H79 1.34, C68 1.82"}, "bader_charges_e": {"S69": 0.0}, "homo_lumo_gap_eV": {"r²SCAN+rVV10": 5.37}}, "the bound molecule": {"bonded_neighbours_Å": {"Co61": "S69 2.24, 9 Co at 2.44 to 2.53", "Co62": "S69 2.20, 9 Co at 2.44 to 2.53", "S69": "H79 1.36, C68 1.85, Co62 2.20, Co61 2.24"}, "bader_charges_e": {"Co61": 0.05, "Co62": 0.04, "S69": -0.15, "sum over the atoms from the gas": -0.09}, "moments_muB": {"cell": 114.53, "Co61": 1.63, "Co62": 1.57, "S69": 0.0}, "work_function_eV": 3.72, "dipole_e_Å": 0.67}}, "vibrations": {"method": "r²SCAN+rVV10, harmonic, with imaginary wavenumbers written as negative", "moving_atoms": "C4H10S", "zero_point_energy_less_the_reactants_eV": 0.01, "wavenumbers_per_cm": [3091, 3087, 3066, 3027, 3020, 3004, 2997, 2981, 2913, 2479, 1489, 1485, 1472, 1439, 1432, 1398, 1378, 1326, 1310, 1283, 1238, 1203, 1110, 1090, 1056, 1004, 964, 873, 866, 773, 719, 603, 474, 461, 313, 260, 244, 231, 198, 137, 102, 85, 63, 41, 22]}, "positions_Å": "Co61 -1.21 0.69 12.12; Co62 -2.48 2.87 12.08; C65 -3.13 5.88 15.86; C66 -2.80 4.40 15.76; C67 -1.34 4.17 15.38; C68 -0.93 2.72 15.22; S69 -1.90 1.83 13.92; H70 -2.52 6.37 16.63; H71 -2.92 6.38 14.90; H72 -4.18 6.04 16.09; H73 -3.44 3.94 15.00; H74 -3.02 3.89 16.71; H75 -1.13 4.70 14.44; H76 -0.68 4.62 16.13; H77 -1.06 2.13 16.14; H78 0.10 2.62 14.88; H79 -2.90 1.39 14.73"}, "reactions": [{"sort": "scission of its S–H bond", "equation": "BuSH → SBu* + H*, by S–H scission", "reacting_bonds": {"where_the_path's_search_began": "with the molecule's H brought to a Co atom bonded to nine Co, and its S to a Co atom bonded to nine Co", "bonds_to_break": ["S69–H79"], "pairs_that_the_search_drew_together": ["H79–Co61", "S69–Co50"]}, "outcome": "One saddle was found on the path.", "values": [{"quantity": "barrier, from the bound molecule to the highest saddle", "eV": {"r²SCAN+rVV10": 0.26, "optB88-vdW": 0.28, "rev-vdW-DF2": 0.24, "RPBE": 0.26}, "agreement": "The slab's 3 methods with dispersion span 0.04 eV, or 15% of r²SCAN+rVV10's value."}, {"quantity": "energy of the highest saddle, from the reactants apart", "eV": {"r²SCAN+rVV10": -1.35, "optB88-vdW": -1.13, "rev-vdW-DF2": -1.16, "RPBE": 0.08}}, {"quantity": "reaction energy with all the products on the surface, from the reactants apart", "eV": {"r²SCAN+rVV10": -2.66, "optB88-vdW": -2.39, "rev-vdW-DF2": -2.42, "RPBE": -1.07}}], "notes": ["In the potential, 13 of the 40 paths that were found reached the product with no saddle."], "states": [{"state": "the path's start", "is": "a minimum", "energy_eV": -1.55, "lengths_Å": {"S69–H79": 1.36, "H79–Co61": 2.99, "S69–Co50": 2.21}, "bonded_neighbours_Å": {"Co50": "S69 2.21, 9 Co at 2.43 to 2.53", "Co61": "9 Co at 2.37 to 2.53", "S69": "H79 1.36, C68 1.84, Co49 2.21, Co50 2.21", "H79": "S69 1.36"}, "bader_charges_e": {"Co50": 0.05, "Co61": 0.0, "S69": -0.15, "H79": -0.02, "sum over the atoms from the gas": -0.09}, "moments_muB": {"cell": 114.52, "Co50": 1.6, "Co61": 1.82, "S69": 0.0, "H79": -0.01}, "work_function_eV": 3.65, "dipole_e_Å": 0.7, "other_bonds_since_the_reactants": "Co49–S69 formed"}, {"state": "the saddle", "is": "a saddle", "energy_eV": -1.35, "lengths_Å": {"S69–H79": 1.42, "H79–Co61": 1.95, "S69–Co50": 2.23}, "imaginary_wavenumber_per_cm": 49, "bonded_neighbours_Å": {"Co50": "S69 2.23, 9 Co at 2.42 to 2.57", "Co61": "9 Co at 2.40 to 2.57, S69 2.43", "S69": "H79 1.42, C68 1.86, Co49 2.20, Co50 2.23, Co61 2.43", "H79": "S69 1.42"}, "bader_charges_e": {"Co50": 0.05, "Co61": 0.01, "S69": -0.24, "H79": -0.03, "sum over the atoms from the gas": -0.16}, "moments_muB": {"cell": 114.44, "Co50": 1.62, "Co61": 1.67, "S69": 0.0, "H79": -0.03}, "work_function_eV": 3.65, "dipole_e_Å": 0.7, "other_bonds_since_the_reactants": "Co49–S69 formed"}, {"state": "the path's end", "is": "a minimum", "energy_eV": -2.66, "lengths_Å": {"S69–H79": 3.14, "H79–Co61": 1.73, "S69–Co50": 2.26}, "bonded_neighbours_Å": {"Co50": "S69 2.26, 9 Co at 2.41 to 2.61", "Co61": "H79 1.73, S69 2.30, 9 Co at 2.45 to 2.54", "S69": "C68 1.86, Co49 2.18, Co50 2.26, Co61 2.30", "H79": "Co61 1.73, Co57 1.73, Co60 1.73"}, "bader_charges_e": {"Co50": 0.1, "Co61": 0.18, "S69": -0.51, "H79": -0.35, "sum over the atoms from the gas": -0.77}, "moments_muB": {"cell": 114.66, "Co50": 1.74, "Co61": 1.63, "S69": 0.09, "H79": -0.01}, "work_function_eV": 4.06, "dipole_e_Å": 0.51, "other_bonds_since_the_reactants": "Co49–S69, Co57–H79, Co60–H79 and Co61–S69 formed"}], "vibrations_at_its_top": {"method": "r²SCAN+rVV10, harmonic, with imaginary wavenumbers written as negative", "moving_atoms": "C4H10S", "zero_point_energy_less_the_reactants_eV": -0.03, "wavenumbers_per_cm": [3107, 3083, 3069, 3043, 3026, 3007, 3000, 2983, 2929, 1905, 1488, 1482, 1469, 1456, 1443, 1397, 1379, 1322, 1315, 1273, 1225, 1199, 1102, 1088, 1062, 1011, 954, 867, 857, 764, 724, 573, 492, 455, 321, 262, 248, 198, 178, 137, 104, 79, 36, 13, -51]}, "positions_Å": {"the saddle": "Co49 1.26 0.68 12.06; Co50 -0.01 2.91 12.08; Co61 -1.28 0.67 12.03; C65 2.46 -2.25 15.67; C66 2.29 -0.75 15.46; C67 0.92 -0.25 15.87; C68 0.68 1.22 15.56; S69 0.17 1.50 13.79; H70 2.34 -2.51 16.73; H71 1.73 -2.81 15.09; H72 3.45 -2.58 15.35; H73 2.45 -0.52 14.39; H74 3.06 -0.20 16.00; H75 0.14 -0.86 15.39; H76 0.78 -0.39 16.95; H77 1.59 1.82 15.66; H78 -0.11 1.66 16.16; H79 -1.07 0.83 13.96", "the path's end": "Co49 1.28 0.65 12.04; Co50 -0.04 2.91 12.07; Co57 -3.70 0.72 12.01; Co60 -2.47 -1.42 12.01; Co61 -1.25 0.71 12.11; C65 1.73 -2.66 15.63; C66 1.45 -1.17 15.54; C67 -0.04 -0.88 15.38; C68 -0.40 0.59 15.32; S69 0.18 1.42 13.76; H70 1.23 -3.11 16.49; H71 1.38 -3.17 14.73; H72 2.80 -2.86 15.72; H73 2.00 -0.73 14.70; H74 1.82 -0.66 16.44; H75 -0.42 -1.38 14.48; H76 -0.59 -1.32 16.21; H77 0.07 1.16 16.12; H78 -1.48 0.75 15.34; H79 -2.51 -0.02 13.03"}}], "other_sorts_that_were_searched": [{"sort": "scission of one of its C–H bonds", "equation": "BuSH → C₄H₉S* + H*, by C–H scission", "outcome": "The potential ranked it behind those above, so DFT didn't follow it."}, {"sort": "scission of its C–S bond", "equation": "BuSH → SH* + C₄H₉*", "outcome": "The potential ranked it behind those above, so DFT didn't follow it."}], "rates": {"about": "Rates are by transition-state theory, from each named method's energies on r²SCAN+rVV10's structures, with a value for each temperature. The spread is the range of the methods' logarithms. rev-vdW-DF2 and optB88-vdW are close kin, so their agreement shows little. Gases are ideal, with their translation, rigid rotation, symmetry number and spin. Calculated vibrations are r²SCAN+rVV10's harmonic ones, of the whole molecule and of the surface's light atoms that it engages. A small imaginary one counts as real, and any under 50 cm⁻¹ is raised to that. Every site is taken to cover 0.2 nm², to match the calculated one, to ignore its neighbours and to trap each molecule that strikes it while it's empty. Desorption follows from that by detailed balance. “At once” marks a constant over kT/h, about 10¹³ s⁻¹, where this theory fails and no spread is given. A reaction's rate is how fast an unreacted site is converted for good, if that were its only reaction. A product can fall back until its by-product leaves, or until a further step uses it up, which is assumed to take a second. Only the time that a site spends unreacted is counted, so a rate can exceed that step's. An H atom that splits off an arriving molecule on a metal is assumed not to return. The rate includes the wait for a molecule, so it can't exceed the collisions, and methods that all reach that limit may still differ on the barrier. Tunnelling, other conformers and a weakly bound molecule's free gliding are left out, so the spread isn't the whole error. These are single steps on an ideal face, and not rates of growth.", "celsius": [150, 250, 350, 450], "gas_pressure_Pa": 10, "log10_collisions_with_a_site_per_second": [4.4, 4.4, 4.3, 4.3], "the_whole_molecule": {"vibrations": "calculated", "entropy_of_adsorption_J_per_mol_K_at_250_C_and_1_bar": -188, "desorption": {"log10_prefactor_per_second_at_250_C": 18.0, "arrhenius_activation_energy_eV_at_250_C": {"r²SCAN+rVV10": 1.53, "rev-vdW-DF2": 1.32, "optB88-vdW": 1.33}, "log10_rate_constant_per_second": {"r²SCAN+rVV10": [-0.2, 3.3, 5.6, 7.3], "rev-vdW-DF2": [2.2, 5.2, 7.3, 8.7], "optB88-vdW": [2.2, 5.2, 7.2, 8.7], "spread": [2.4, 1.9, 1.7, 1.4]}}, "log10_share_of_sites_taken_if_it_did_not_react": {"r²SCAN+rVV10": [0.0, 0.0, -1.3, -3.0], "rev-vdW-DF2": [0.0, -0.9, -2.9, -4.4], "optB88-vdW": [0.0, -0.9, -2.9, -4.4], "spread": [0.0, 0.9, 1.6, 1.4]}}, "reactions": [{"equation": "BuSH → SBu* + H*, by S–H scission", "vibrations": "calculated", "over_its_transition_state_from_the_bound_molecule": {"log10_prefactor_per_second_at_250_C": 12.4, "arrhenius_activation_energy_eV_at_250_C": {"r²SCAN+rVV10": 0.22, "rev-vdW-DF2": 0.21, "optB88-vdW": 0.24}, "log10_rate_constant_per_second": {"r²SCAN+rVV10": [9.8, 10.3, 10.6, 10.9], "rev-vdW-DF2": [9.9, 10.4, 10.7, 11.0], "optB88-vdW": [9.5, 10.1, 10.4, 10.7], "spread": [0.4, 0.3, 0.3, 0.3]}}, "log10_reverse_rate_constant_per_second": {"r²SCAN+rVV10": [-3.4, -0.4, 1.7, 3.2], "rev-vdW-DF2": [-2.8, 0.1, 2.1, 3.6], "optB88-vdW": [-2.8, 0.1, 2.1, 3.6], "spread": [0.6, 0.5, 0.4, 0.4]}, "log10_chance_that_a_colliding_molecule_reacts_before_it_leaves": {"r²SCAN+rVV10": [0.0, 0.0, 0.0, 0.0], "rev-vdW-DF2": [0.0, 0.0, 0.0, 0.0], "optB88-vdW": [0.0, 0.0, 0.0, 0.0], "spread": [0.0, 0.0, 0.0, 0.0]}, "log10_rate_per_site_per_second": {"r²SCAN+rVV10": [4.4, 4.4, 4.3, 4.3], "rev-vdW-DF2": [4.4, 4.4, 4.3, 4.3], "optB88-vdW": [4.4, 4.4, 4.3, 4.3], "spread": [0.0, 0.0, 0.0, 0.0]}}]}, "run_times": ["placing of the adsorbate's starts, by geometry alone: 3 s on 4 vCPUs (Intel Xeon).", "relaxations with a learned potential, and not DFT, 2 runs (79 atoms): 2 to 27 s each on one shared H100.", "anneals by molecular dynamics, and relaxations with a learned potential, and not DFT, 2 runs (79 atoms): 28 to 63 s each on one shared H100.", "search for poses with the learned potential PET-MAD-S 1.6.0 and D3 (79 atoms): 618 s on 16 vCPUs (Intel Xeon).", "search for poses with the learned potential PET-OMat-S 1.0.0 and D3 (79 atoms): 654 s on 16 vCPUs (AMD EPYC).", "r²SCAN+rVV10 relaxation in our DFT code, with the learned potential PET-OMat choosing the steps, 9 runs (64 to 79 atoms): 362 to 798 s each on 16 vCPUs (AMD EPYC).", "r²SCAN+rVV10 single point in our DFT code, with a search for lower electronic states, 6 runs (64 to 79 atoms): 284 to 484 s each on 16 vCPUs (AMD EPYC).", "r²SCAN+rVV10 relaxation of a molecule in our DFT code, with the learned potential PET-MAD choosing the steps (15 atoms): 24 s on 8 vCPUs (AMD EPYC).", "r²SCAN+rVV10 single point of a molecule in our DFT code, with a search for lower electronic states (15 atoms): 36 s on 8 vCPUs (AMD EPYC).", "search for the step's paths with the learned potential PET-OMat and D3(BJ), 3 runs (79 atoms): 550 to 2,210 s each on 16 vCPUs (AMD EPYC).", "r²SCAN+rVV10 search for saddles and their ends in our DFT code, with the learned potential PET-OMat choosing the steps (79 atoms): 10,040 s on 16 vCPUs (AMD EPYC).", "rev-vdW-DF2 single point of a molecule in our DFT code, with a search for lower electronic states (15 atoms): 18 s on 8 vCPUs (AMD EPYC).", "optB88-vdW single point of a molecule in our DFT code, with a search for lower electronic states (15 atoms): 19 s on 8 vCPUs (AMD EPYC).", "RPBE single point of a molecule in our DFT code, with a search for lower electronic states (15 atoms): 11 s on 8 vCPUs (AMD EPYC).", "rev-vdW-DF2 single point in our DFT code, with a search for lower electronic states, 2 runs (64 to 79 atoms): 133 to 216 s each on 16 vCPUs (AMD EPYC).", "optB88-vdW single point in our DFT code, with a search for lower electronic states, 2 runs (64 to 79 atoms): 136 to 297 s each on 16 vCPUs (AMD EPYC).", "RPBE single point in our DFT code, with a search for lower electronic states, 2 runs (64 to 79 atoms): 131 to 198 s each on 16 vCPUs (AMD EPYC).", "rev-vdW-DF2 single points on 3 structures in our DFT code, with a search for lower electronic states (79 atoms): 529 s on 16 vCPUs (AMD EPYC).", "optB88-vdW single points on 3 structures in our DFT code, with a search for lower electronic states (79 atoms): 554 s on 16 vCPUs (AMD EPYC).", "RPBE single points on 3 structures in our DFT code, with a search for lower electronic states (79 atoms): 634 s on 16 vCPUs (AMD EPYC).", "r²SCAN+rVV10 force constants by finite differences in our DFT code, 6 runs (79 atoms): 2,945 to 4,899 s each on 16 vCPUs (AMD EPYC).", "r²SCAN+rVV10 force constants by finite differences in our DFT code (15 atoms): 335 s on 8 vCPUs (AMD EPYC)."]}